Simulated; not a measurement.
{"formula": "MgGa2SnAs4", "space_group": "I-42m", "property": "point defect", "of": {"defect": "Sb on Sn's site"}, "method": {"name": "r²SCAN+rVV10 supercell at one k-point, searched from several starting structures in PBEsol, corrected for its size, and set against HSE06's band edges", "program": "VASP 6.6.1, with our DFT code for the band edges and the permittivity, and pydefect 0.10.1 for the correction", "known_error": "Twenty donors' levels were 0.15 eV from measured ones on average, but the seven deeper than 0.1 eV were 0.4 off and the worst 1.4; formation energies were 0.5 eV off for Schottky and Frenkel pairs, nearly all in halides, and a like calculation of neutral oxygen vacancies was 0.8 eV off."}, "notes": ["Charges from +1 to −1 were calculated, in a supercell of 48 atoms whose images lie 10.9 Å apart. There, at one mean-value k-point, away from Γ, VASP relaxed nine defect structures with PBEsol, and then, with r²SCAN+rVV10, the best at each charge that the defect held. A relaxation stops, often at its first step in the second functional, once it is predicted to gain under 4 meV more in the first or 8 meV in the second, and that gain is counted. One that runs out of steps may have up to 50 meV left. The size correction (after Kumagai and Oba) uses a static permittivity of 13.2 to 13.4 by axis.", "Only the nearest neighbours are listed, so longer bonds may be left out.", "The remaining notes are on the crystal's structure and ground state.", "With spin–orbit coupling a gap in r²SCAN+rVV10 is usually too narrow, so it needn't be nearer the real one than the gap without."], "caution": "The crystal's structure or ground state is in some doubt; see the notes after the results.", "values": {"host_band_gap_eV": 1.17, "stable_charges": [1, 0], "transition_levels": [{"charges": "+1/0", "above_valence_band_eV": 1.13, "below_conduction_band_eV": 0.03}], "formation_energy_with_fermi_level_at_valence_band_top_eV": {"+1": 0.06, "0": 1.2, "-1": 2.68}, "formation_energy_with_fermi_level_in_mid_gap_eV": 0.65, "growth_for_these_energies": {"favours_the_defect": "most", "chemical_potentials_from_elements_at_0_K_eV": {"Sb": 0.0, "Sn": -0.22}, "in_equilibrium_with": ["the phases into which the crystal would decompose, in its place", "elemental Sb", "solid MgSnAs₂ from the Materials Project", "solid Mg₃As₂ from the Materials Project", "solid MgAs₄ from the Materials Project"]}, "unpaired_electrons": {"+1": 0, "0": 1}}, "structure": {"cell": {"a": 5.819, "c": 11.735}, "sites": [["Mg", "2a", 0, 0, 0], ["Ga", "4d", 0, 0.5, 0.25], ["Sn", "2b", 0, 0, 0.5], ["As", "8i", 0.2471, 0.2471, 0.1333]], "relaxed_in": "r²SCAN+rVV10", "starting_structure": "a calculated one from the Alexandria database"}, "ground_state": {"method": "r²SCAN+rVV10", "program": "our DFT code", "energy_above_hull_meV_per_atom": 24, "magnetic_order": "none"}, "notes_on_the_results": {"notes": ["Aligned by the mean electrostatic potential, HSE06's valence-band top lies 0.17 eV below r²SCAN+rVV10's, and its conduction-band bottom 0.19 eV above r²SCAN+rVV10's, whose gap is 0.81 eV with the supercell's settings. These values leave out spin–orbit coupling, which narrows the ground state's gap by 0.10 eV. Unless it is said below, a deep level stays put while those edges move, so its depth changes by that edge's shift.", "No negative state was found to be stable in the gap (though the crossing (0/−1) lies only 0.32 eV inside the conduction band).", "At a charge of +1, it has 4 As at 2.62 Å, where Sn had 4 As at 2.60 Å. At a charge of 0, with one unpaired electron and 79% of the atoms' spin on four As and one Sb, it has 4 As at 2.68 to 2.71 Å, where Sn had 4 As at 2.60 Å.", "These energies put the crystal 24 meV per atom above its competing phases of other formulas, which is within the functional's error, so it is taken as level with them, which narrows the chemical potentials' range or fixes them.", "The remaining notes are on the crystal's structure and ground state.", "At its size, the gap in r²SCAN+rVV10 is typically 20 to 40% too narrow, by our tests, and can be under half the real one."]}, "run_times": {"this_property": ["Our DFT code, r²SCAN single point, 2 runs (8 atoms): 5 s (75 k-points) and 13 s (200 k-points) on 4 vCPUs (Intel Xeon).", "Our DFT code, r²SCAN single point with band energies, 3 runs (8 atoms): from 6 s (5×5×5 k-mesh, bands at 4 k-points) to 12 s (147 k-points, bands at 70 k-points) on 4 vCPUs, summing to 28 s.", "Our DFT code, HSE06 single point with band energies (8 atoms, 75 k-points, bands at 1 k-point): 58 s on 16 vCPUs (Intel Xeon).", "Our DFT code, r²SCAN DFPT Γ-point phonons, permittivity and Born charges with their ground state (8 atoms, 147 k-points, further k-points of its own for the field's response): 62 s on 16 vCPUs (AMD EPYC).", "pydefect, finite-size charge corrections, 8 runs: 2 s each on 4 vCPUs (Intel Xeon), summing to 16 s.", "Its runs, timed or not, include those on the perfect crystal, and any on an element, but not those behind its hull of competing phases."]}}